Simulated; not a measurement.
{"series": "H that takes the H off one passivated site (at H106, a dangling bond on Si, backed by two Si and one Ge (a centre of the Pb family)) in a stack of SiO₂ on strained Si₀.₅Ge₀.₅(001), by that H", "what_changes": "that H", "about": "These values are gathered from the members' own records, and the series may have further members that aren't given here. A pair of members is compared in the methods that have both. The methods disagree on it if two put it in opposite orders, each by more than any stated margin, and it's otherwise too close to tell if one is within that margin. Signs are counted likewise. A percentage is null where the mean size is within the margin. Agreement between methods doesn't show that they're right.", "quantities": [{"quantity": "the barrier from the start, in eV", "methods_and_checks": ["Plane-wave PAW DFT, with waves that fade out about a cutoff of 510 eV and end at 561, the one k-point (¼, ¼, ¼) and 0.01 eV of Gaussian smearing. A learned potential proposed each route, and r²SCAN and HSE06 each relaxed its ends and its elastic band, unless a member's note says otherwise. The other hybrids are single points on HSE06's path, and the other functionals on r²SCAN's. Each member has its own lowest route, so the partner atoms can differ, as well as what the series changes. A route has a start and an end. Each is this route's own local minimum, with the reactants or the products side by side, and their lowest form can lie well under it. A site alone was relaxed once from the clean stack's structure, with no search for lower forms. Against 10 measured activation energies of H₂'s reaction with dangling bonds and of the H's loss, with zero-point terms, HSE06 was 0.35 eV off on average (16% of their size). That missed our marks, but beat predicting no change between like cases. The others' mean misses were: HISS 0.36 eV (17%), r²SCAN 0.39 eV (18%). At the Si and Ge of a channel, its barriers counted from H₂ in the gas were on average 0.33 eV too low (21%), and its energies to free an H atom 0.48 eV too high (18%). Some of the measured barriers count from H₂ dissolved in the oxide, which could move that first error by 0.1 eV (6%) either way. Those are all in Si, SiGe, SiC or SiO₂, and no other material's, passivant's or step's energy was checked. For SiO₂ on strained Si₀.₅Ge₀.₅(001), the HSE06 barrier for electrons from Si₀.₅Ge₀.₅ into amorphous SiO₂, as a mean over its interfaces, is 0.70 eV (23%) under one laboratory's measurement. On SiO₂ on strained Si₀.₅Ge₀.₅(001): The disorder of so small a cell leaves a built-in field of about 0.5 V/nm in the film, in HSE06, which shifts its levels with depth."], "members": [{"member": "H in a bond of the channel, with the charge +1", "note": "The step is Si–H + H in a bond of the channel → bare Si + H₂, in a cell of charge +1.", "HSE06": 1.34, "HISS": 1.59, "r²SCAN": 1.1}, {"member": "H in a bond of the channel, with the charge −1", "note": "The step is Si–H + H in a bond of the channel → bare Si + H₂, in a cell of charge −1. In HSE06 and r²SCAN H210 starts on Si90 alone, and not midway in a bond. In r²SCAN another route's end, with the products placed otherwise, lies 0.05 eV under this one's, so the barrier from there is that much higher.", "HSE06": 0.92, "HISS": 1.11, "r²SCAN": 0.81}, {"member": "a proton on an anion", "note": "The step is Si–H + H on an anion → bare Si + H₂, in a cell of charge +1. In r²SCAN another route's start, with the reactants placed otherwise, lies 0.21 eV under this one's, so the barrier from there is that much higher.", "HSE06": 0.63, "HISS": 0.74, "r²SCAN": 0.51}], "agreement": {"margin": 0.05, "all methods": {"on_each_member's_sign": {"agree": 3, "disagree": 0}, "on_each_pair's_order": {"agree": 3, "disagree": 0}}, "HISS against HSE06": {"on_each_member's_sign": {"agree": 3, "disagree": 0}, "on_each_pair's_order": {"agree": 3, "disagree": 0}, "mean_difference": 0.183, "mean_absolute_difference_as_percent_of_the_mean_size": 19.0, "mean_absolute_difference_in_changes_between_members_as_percent_of_their_mean_size": 19.7}, "r²SCAN against HSE06": {"on_each_member's_sign": {"agree": 3, "disagree": 0}, "on_each_pair's_order": {"agree": 3, "disagree": 0}, "mean_difference": -0.157, "mean_absolute_difference_as_percent_of_the_mean_size": 16.3, "mean_absolute_difference_in_changes_between_members_as_percent_of_their_mean_size": 18.3}}}, {"quantity": "the reverse barrier, in eV", "methods_and_checks": ["Plane-wave PAW DFT, with waves that fade out about a cutoff of 510 eV and end at 561, the one k-point (¼, ¼, ¼) and 0.01 eV of Gaussian smearing. A learned potential proposed each route, and r²SCAN and HSE06 each relaxed its ends and its elastic band, unless a member's note says otherwise. The other hybrids are single points on HSE06's path, and the other functionals on r²SCAN's. Each member has its own lowest route, so the partner atoms can differ, as well as what the series changes. A route has a start and an end. Each is this route's own local minimum, with the reactants or the products side by side, and their lowest form can lie well under it. A site alone was relaxed once from the clean stack's structure, with no search for lower forms. Against 10 measured activation energies of H₂'s reaction with dangling bonds and of the H's loss, with zero-point terms, HSE06 was 0.35 eV off on average (16% of their size). That missed our marks, but beat predicting no change between like cases. The others' mean misses were: HISS 0.36 eV (17%), r²SCAN 0.39 eV (18%). At the Si and Ge of a channel, its barriers counted from H₂ in the gas were on average 0.33 eV too low (21%), and its energies to free an H atom 0.48 eV too high (18%). Some of the measured barriers count from H₂ dissolved in the oxide, which could move that first error by 0.1 eV (6%) either way. Those are all in Si, SiGe, SiC or SiO₂, and no other material's, passivant's or step's energy was checked. For SiO₂ on strained Si₀.₅Ge₀.₅(001), the HSE06 barrier for electrons from Si₀.₅Ge₀.₅ into amorphous SiO₂, as a mean over its interfaces, is 0.70 eV (23%) under one laboratory's measurement. On SiO₂ on strained Si₀.₅Ge₀.₅(001): The disorder of so small a cell leaves a built-in field of about 0.5 V/nm in the film, in HSE06, which shifts its levels with depth."], "members": [{"member": "H in a bond of the channel, with the charge +1", "note": "The step is Si–H + H in a bond of the channel → bare Si + H₂, in a cell of charge +1.", "HSE06": 0.75, "HISS": 0.85}, {"member": "H in a bond of the channel, with the charge −1", "note": "The step is Si–H + H in a bond of the channel → bare Si + H₂, in a cell of charge −1. In HSE06 and r²SCAN H210 starts on Si90 alone, and not midway in a bond. In r²SCAN another route's end, with the products placed otherwise, lies 0.05 eV under this one's, so the barrier from there is that much higher.", "HSE06": 0.75, "HISS": 0.87, "r²SCAN": 0.7}, {"member": "a proton on an anion", "note": "The step is Si–H + H on an anion → bare Si + H₂, in a cell of charge +1. In r²SCAN another route's start, with the reactants placed otherwise, lies 0.21 eV under this one's, so the barrier from there is that much higher.", "HSE06": 0.2, "HISS": 0.17, "r²SCAN": 0.41}], "agreement": {"margin": 0.05, "all methods": {"on_each_member's_sign": {"agree": 3, "disagree": 0}, "on_each_pair's_order": {"agree": 2, "disagree": 0, "too_close_to_tell": 1}}, "HISS against HSE06": {"on_each_member's_sign": {"agree": 3, "disagree": 0}, "on_each_pair's_order": {"agree": 2, "disagree": 0, "too_close_to_tell": 1}, "mean_difference": 0.0633, "mean_absolute_difference_as_percent_of_the_mean_size": 14.7, "mean_absolute_difference_in_changes_between_members_as_percent_of_their_mean_size": 27.3}, "r²SCAN against HSE06": {"on_each_member's_sign": {"agree": 2, "disagree": 0}, "on_each_pair's_order": {"agree": 1, "disagree": 0}, "mean_difference": 0.08, "mean_absolute_difference_as_percent_of_the_mean_size": 27.4, "mean_absolute_difference_in_changes_between_members_as_percent_of_their_mean_size": 47.3}}}, {"quantity": "the reaction energy, in eV", "methods_and_checks": ["Plane-wave PAW DFT, with waves that fade out about a cutoff of 510 eV and end at 561, the one k-point (¼, ¼, ¼) and 0.01 eV of Gaussian smearing. A learned potential proposed each route, and r²SCAN and HSE06 each relaxed its ends and its elastic band, unless a member's note says otherwise. The other hybrids are single points on HSE06's path, and the other functionals on r²SCAN's. Each member has its own lowest route, so the partner atoms can differ, as well as what the series changes. A route has a start and an end. Each is this route's own local minimum, with the reactants or the products side by side, and their lowest form can lie well under it. A site alone was relaxed once from the clean stack's structure, with no search for lower forms. Against 10 measured activation energies of H₂'s reaction with dangling bonds and of the H's loss, with zero-point terms, HSE06 was 0.35 eV off on average (16% of their size). That missed our marks, but beat predicting no change between like cases. The others' mean misses were: HISS 0.36 eV (17%), r²SCAN 0.39 eV (18%). At the Si and Ge of a channel, its barriers counted from H₂ in the gas were on average 0.33 eV too low (21%), and its energies to free an H atom 0.48 eV too high (18%). Some of the measured barriers count from H₂ dissolved in the oxide, which could move that first error by 0.1 eV (6%) either way. Those are all in Si, SiGe, SiC or SiO₂, and no other material's, passivant's or step's energy was checked. For SiO₂ on strained Si₀.₅Ge₀.₅(001), the HSE06 barrier for electrons from Si₀.₅Ge₀.₅ into amorphous SiO₂, as a mean over its interfaces, is 0.70 eV (23%) under one laboratory's measurement. On SiO₂ on strained Si₀.₅Ge₀.₅(001): The disorder of so small a cell leaves a built-in field of about 0.5 V/nm in the film, in HSE06, which shifts its levels with depth."], "members": [{"member": "H in a bond of the channel, with the charge +1", "note": "The step is Si–H + H in a bond of the channel → bare Si + H₂, in a cell of charge +1.", "HSE06": 0.6, "HISS": 0.74}, {"member": "H in a bond of the channel, with the charge −1", "note": "The step is Si–H + H in a bond of the channel → bare Si + H₂, in a cell of charge −1. In HSE06 and r²SCAN H210 starts on Si90 alone, and not midway in a bond. In r²SCAN another route's end, with the products placed otherwise, lies 0.05 eV under this one's, so the barrier from there is that much higher.", "HSE06": 0.17, "HISS": 0.24, "r²SCAN": 0.11}, {"member": "a proton on an anion", "note": "The step is Si–H + H on an anion → bare Si + H₂, in a cell of charge +1. In r²SCAN another route's start, with the reactants placed otherwise, lies 0.21 eV under this one's, so the barrier from there is that much higher.", "HSE06": 0.43, "HISS": 0.56, "r²SCAN": 0.1}], "agreement": {"margin": 0.05, "all methods": {"on_each_member's_sign": {"agree": 3, "disagree": 0}, "on_each_pair's_order": {"agree": 2, "disagree": 0, "too_close_to_tell": 1}}, "HISS against HSE06": {"on_each_member's_sign": {"agree": 3, "disagree": 0}, "on_each_pair's_order": {"agree": 3, "disagree": 0}, "mean_difference": 0.113, "mean_absolute_difference_as_percent_of_the_mean_size": 28.3, "mean_absolute_difference_in_changes_between_members_as_percent_of_their_mean_size": 16.3}, "r²SCAN against HSE06": {"on_each_member's_sign": {"agree": 2, "disagree": 0}, "on_each_pair's_order": {"agree": 0, "disagree": 0, "too_close_to_tell": 1}, "mean_difference": -0.195, "mean_absolute_difference_as_percent_of_the_mean_size": 65.0, "mean_absolute_difference_in_changes_between_members_as_percent_of_their_mean_size": 103.8}}}]}